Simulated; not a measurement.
{"title": "GaCH₃(g) + H* → GaH(CH₃)*, at a surface P atom on H-covered In₀.₅Ga₀.₅P(001)-2×2", "sort": "insertion in a surface bond", "process": "epitaxy on In₀.₅Ga₀.₅P from the vapour, or its doping, pretreatment or contamination", "equation": "GaCH₃(g) + H* → GaH(CH₃)*", "surface": "H-covered In₀.₅Ga₀.₅P(001)-2×2: rows of P dimers. One atom of each dimer bears H. The site is a surface P atom. In the equation, * marks a group on the surface.", "molecules": ["monomethylgallium"], "series": [{"series": "insertion in a surface bond, as the crystal changes (reaction: GaCH₃(g) + H* → GaH(CH₃)*; face: (001)-2×2; cover of the other sites: H; at a surface P atom)", "what_changes": "the crystal", "here": "In₀.₅Ga₀.₅P"}, {"series": "insertion in a surface bond, as the reaction changes (crystal: In₀.₅Ga₀.₅P; face: (001)-2×2; cover of the other sites: H; at a surface P atom)", "what_changes": "the reaction", "here": "GaCH₃(g) + H* → GaH(CH₃)*"}], "method": {"slab": "The slab has 7 atomic layers, and was built at the weighted mean of the r²SCAN+rVV10 lattice constants of GaP and InP. Its atoms are in one fixed random arrangement, apart from the site's, and other arrangements would give other values. Its lowest two layers are held, as is the underside's ending of H on three dangling bonds in four. The top's reconstruction and cover were chosen, and weren't tested against others. For this record DFT relaxed all but the 28 held atoms of the slab's 72 (Ga₁₂In₁₂P₃₂H₁₆), in a periodic cell of 11.32 by 11.32 Å at 90° (1.28 nm²) that is 27.5 Å high.", "dft": "Plane-wave PAW DFT in our DFT code, with a cutoff of 510 eV (around which the plane waves fade out), a 2×2 mesh of k-points shifted from Γ by 0.5 and 0.5 of a step, Gaussian smearing of 0.02 eV and a dipole correction. Each gas is one molecule in a box, at the same cutoff. Structures were converged on r²SCAN+rVV10's own forces, to 0.03 eV/Å unless a doubt says otherwise, by our optimiser, in which a learned potential only chooses the next point. Each energy is then a single point with a search for lower electronic states, magnetic ones included. The values in HSE06-D3(BJ), rev-vdW-DF2, RPBE and ωB97M-V are such single points on r²SCAN+rVV10's structures, and not those methods' own minima or saddles. RPBE has no dispersion term, so can put a state that dispersion binds, as it does a large adsorbed molecule, far too high.", "search": "Paths were searched with the potential PET-MAD (PET-MAD-S 1.6, learned from r²SCAN without spin), with D3(BJ) added. From 1 choice of reacting atoms it relaxed 112 poses with the bonds half made, tried to climb from 16 of them to saddles, and drove the bonds from 10 other starts, and found 11 paths, repeats included. 3 of the lowest paths were then tried in DFT. The record gives one that runs downhill from the gas if there is one, and otherwise the lowest, preferring those without side reactions. Each saddle has a negative curvature in DFT, and was followed down on both sides. A lower path, or another reaction altogether, may exist. Any barrier between the gas and the path's start wasn't searched for in DFT. For the product, DFT also began from a like step's form, with this step's elements put in and relaxed on a learned potential.", "zero_point_terms": "They are harmonic, from the vibrations of 10 atoms at and around the reacting bonds, with all the others held. Each is for r²SCAN+rVV10's own states, and needn't suit a method whose value is between others.", "warnings": "The optimiser's points go through the program's interface for dynamics, which can warn of a trajectory's energy whenever the search jumps to an unrelated structure. A real change of electronic state at a given structure shows against its single point, and is then listed as a doubt."}, "known_errors": ["This sort of step hasn't been checked against measurements. Where 17 of our saddles' energies from the gas were set against experiments, mostly for small molecules on silicon and metals, r²SCAN+rVV10 was off by 0.38 eV on average (70% of their mean size), and too low in 16. On the same structures the error was 0.30 eV (55%) in rev-vdW-DF2, 0.28 eV (51%) in RPBE.", "In 94 random steps of this kind, a second search with two to four times the tries found a path more than 0.1 eV lower, or one with no barrier, in 6, where barriers averaged 1.0 eV. Six slower ones hadn't ended, and neither search can find a mechanism that wasn't among its routes.", "On our structures, mostly of non-metals, VASP's single points repeated 133 of r²SCAN+rVV10's barriers to 0.008 eV on average (1% of their mean size), and 159 reaction energies to 0.012 eV (1%). A finer k-mesh moved such values by under 0.01 eV on average (under 1%), and by 0.17 eV at most.", "Energies are electronic ones, extrapolated to no smearing, with no zero-point, thermal or entropy terms and no spin–orbit coupling. They hold for this slab and coverage, and the slab's size wasn't varied for this case."], "reacting_bonds": {"site_and_mechanism": "the Ga atom enters the P–H bond", "bonds_to_form": ["Ga73–P4", "Ga73–H71"], "bonds_to_break": ["P4–H71"]}, "outcome": "One saddle was found on the path.", "values": [{"quantity": "barrier", "definition": "The energy of the saddle less that of the adsorbed complex. The path itself starts 0.12 eV above the latter, and no barrier between those two was calculated.", "eV": {"r²SCAN+rVV10": 0.52, "HSE06-D3(BJ)": 0.63, "rev-vdW-DF2": 0.53, "RPBE": 0.53, "ωB97M-V": 0.87}, "agreement": "The slab's 4 methods with dispersion span 0.35 eV, or 67% of r²SCAN+rVV10's value.", "zero_point_term_to_add_eV": {"r²SCAN+rVV10": -0.08}}, {"quantity": "saddle's energy from the gas", "definition": "The energy of the saddle less that of the reactants apart. It's negative where the saddle lies below the gas's level.", "eV": {"r²SCAN+rVV10": -0.37, "HSE06-D3(BJ)": -0.28, "rev-vdW-DF2": -0.2, "RPBE": 0.41, "ωB97M-V": 0.32}, "agreement": "The slab's 4 methods with dispersion disagree on the sign, and span 0.69 eV, or 186% of r²SCAN+rVV10's value. RPBE, without dispersion, has the opposite sign to r²SCAN+rVV10.", "zero_point_term_to_add_eV": {"r²SCAN+rVV10": -0.03}}, {"quantity": "reverse barrier", "definition": "The energy of the saddle less that of the path's end.", "eV": {"r²SCAN+rVV10": 1.3, "HSE06-D3(BJ)": 1.39, "rev-vdW-DF2": 1.12, "RPBE": 1.2, "ωB97M-V": 1.67}, "agreement": "The slab's 4 methods with dispersion span 0.55 eV, or 42% of r²SCAN+rVV10's value.", "zero_point_term_to_add_eV": {"r²SCAN+rVV10": -0.08}}, {"quantity": "adsorption energy", "definition": "The energy of the adsorbed complex less that of the reactants apart. It's negative where the gas binds, before it reacts. Only places near the reacting sites were searched.", "eV": {"r²SCAN+rVV10": -0.89, "HSE06-D3(BJ)": -0.9, "rev-vdW-DF2": -0.73, "RPBE": -0.11, "ωB97M-V": -0.54}, "agreement": "The slab's 4 methods with dispersion agree on the sign, and span 0.36 eV, or 40% of r²SCAN+rVV10's value. RPBE, without dispersion, has the same sign as r²SCAN+rVV10.", "zero_point_term_to_add_eV": {"r²SCAN+rVV10": 0.05}}, {"quantity": "reaction energy", "definition": "The energy of the path's end less that of the reactants apart. It's negative where the step releases energy. The product is the minimum in which this path ends, and may not be the lowest.", "eV": {"r²SCAN+rVV10": -1.67, "HSE06-D3(BJ)": -1.66, "rev-vdW-DF2": -1.31, "RPBE": -0.79, "ωB97M-V": -1.35}, "agreement": "The slab's 4 methods with dispersion agree on the sign, and span 0.36 eV, or 22% of r²SCAN+rVV10's value. RPBE, without dispersion, has the same sign as r²SCAN+rVV10.", "zero_point_term_to_add_eV": {"r²SCAN+rVV10": 0.05}}, {"quantity": "reaction energy to the lowest product found", "definition": "The same equation's energy, to the lowest product found, which DFT relaxed from a form that this or a like step had reached. This case's series take this value. In it P4 is bonded to P5, Ga12, Ga73 and In14; H71 is bonded to Ga73; Ga73 is bonded to H71, C74, P4 and P5.", "eV": {"r²SCAN+rVV10": -1.93, "HSE06-D3(BJ)": -1.92, "rev-vdW-DF2": -1.52, "RPBE": -1.07, "ωB97M-V": -1.62}, "agreement": "The slab's 4 methods with dispersion agree on the sign, and span 0.41 eV, or 21% of r²SCAN+rVV10's value. RPBE, without dispersion, has the same sign as r²SCAN+rVV10."}], "rate_constants": {"about": "log₁₀ of rates in s⁻¹ over one saddle at one site, by harmonic transition-state theory. Each takes its method's energies, and r²SCAN+rVV10's quantum vibrations of the atoms that the zero-point terms cover, with those under 50 cm⁻¹ raised to that. The spread is that of the methods with dispersion. It isn't the whole error, since tunnelling, other paths, anharmonic motion and the other atoms' entropy are left out. None is given where a barrier is too low for the theory, or from a molecule that the method binds by under 3kT. They haven't been checked against measurements, and aren't rates of growth or etching.", "tables": [{"of": "From the gas over the saddle. It's for a free site and an ideal gas at 1 Torr, and holds while adsorbed molecules mostly desorb again. None is given where they would mostly fill the site.", "rates": [{"celsius": 400, "log10_per_second": {"r²SCAN+rVV10": null, "HSE06-D3(BJ)": 4.0, "rev-vdW-DF2": 3.4, "RPBE": -1.1, "ωB97M-V": -0.5}}, {"celsius": 550, "log10_per_second": {"r²SCAN+rVV10": 4.3, "HSE06-D3(BJ)": 3.7, "rev-vdW-DF2": 3.2, "RPBE": -0.5, "ωB97M-V": 0.1}, "spread_in_decades": 4.2}, {"celsius": 700, "log10_per_second": {"r²SCAN+rVV10": 4.1, "HSE06-D3(BJ)": 3.6, "rev-vdW-DF2": 3.2, "RPBE": 0.0, "ωB97M-V": 0.5}, "spread_in_decades": 3.6}]}, {"of": "From the adsorbed complex over the saddle. The molecule can desorb instead, so this doesn't rank gases by how readily they react.", "rates": [{"celsius": 400, "log10_per_second": {"r²SCAN+rVV10": 8.8, "HSE06-D3(BJ)": 8.0, "rev-vdW-DF2": 8.7, "RPBE": null, "ωB97M-V": 6.2}, "spread_in_decades": 2.6}, {"celsius": 550, "log10_per_second": {"r²SCAN+rVV10": 9.5, "HSE06-D3(BJ)": 8.8, "rev-vdW-DF2": 9.4, "RPBE": null, "ωB97M-V": 7.3}, "spread_in_decades": 2.2}, {"celsius": 700, "log10_per_second": {"r²SCAN+rVV10": 9.9, "HSE06-D3(BJ)": 9.3, "rev-vdW-DF2": 9.8, "RPBE": null, "ωB97M-V": 8.1}, "spread_in_decades": 1.8}]}, {"of": "Backwards from the path's end over the saddle.", "rates": [{"celsius": 400, "log10_per_second": {"r²SCAN+rVV10": 3.4, "HSE06-D3(BJ)": 2.7, "rev-vdW-DF2": 4.7, "RPBE": 4.1, "ωB97M-V": 0.5}, "spread_in_decades": 4.2}, {"celsius": 550, "log10_per_second": {"r²SCAN+rVV10": 5.1, "HSE06-D3(BJ)": 4.5, "rev-vdW-DF2": 6.2, "RPBE": 5.7, "ωB97M-V": 2.8}, "spread_in_decades": 3.4}, {"celsius": 700, "log10_per_second": {"r²SCAN+rVV10": 6.3, "HSE06-D3(BJ)": 5.8, "rev-vdW-DF2": 7.2, "RPBE": 6.8, "ωB97M-V": 4.3}, "spread_in_decades": 2.9}]}]}, "states": {"about": "All of these are r²SCAN+rVV10's, unless a key names another method. An atom's number is its place in the cell, and a bonded neighbour is any atom within about 1.3 times the sum of the covalent radii, which at a saddle can be a mere contact. Energies count from the surface before the step, with any arriving gas far away. An imaginary wavenumber is from DFT's curvature along a direction that the optimiser's model gave, so its size is a lower limit. Stiff vibrations are the harmonic ones above 1300 cm⁻¹, of the atoms around the reacting bonds alone. Bader's charges are left out where their basins were doubtful, and on a slab with covalent bonds between like atoms, where their signs can mislead. Löwdin's are on another scale, and are too positive by the electrons that their orbitals miss, as their mean shows. A slab's gap and edges are those of the whole thin slab at its k-points, surface states and underside included, so they aren't the material's own. Those points omit Γ, so they can overstate even the slab's gap, and serve only to compare states. Where a molecule has no bound empty level, its LUMO is a state of its box. The dipole is the whole cell's, and is positive where its positive end is on top.", "in_order": [{"state": "the surface before the step", "is": "a minimum", "lengths_Å": {"P4–H71": 1.41}, "stiff_vibrations_per_cm": [2398], "bonded_neighbours_Å": {"P4": "H71 1.41, P5 2.23, Ga12 2.43, In14 2.59", "H71": "P4 1.41"}, "loewdin_charges_e": {"P4": 0.12, "H71": 0.06, "mean of all atoms": 0.03}, "gap_eV": {"r²SCAN+rVV10": 1.76, "HSE06-D3(BJ)": 2.25}, "band_edges_from_the_vacuum_eV": {"r²SCAN+rVV10": {"highest_filled": -5.1, "lowest_empty": -3.34}, "HSE06-D3(BJ)": {"highest_filled": -5.35, "lowest_empty": -3.1}}, "dipole_e_Å": -0.21}, {"state": "the arriving gas", "is": "a molecule of GaCH₃", "stiff_vibrations_per_cm": [1423, 1423, 2990, 3071, 3072], "bonded_neighbours_Å": {"Ga73": "C74 2.02"}, "loewdin_charges_e": {"Ga73": 0.39, "mean of all atoms": 0.03}, "homo_lumo_gap_eV": {"r²SCAN+rVV10": 3.1, "HSE06-D3(BJ)": 3.63}}, {"state": "the adsorbed complex", "is": "a minimum off the path, the lowest that was found with the gas whole, which may lie at another site", "energy_eV": -0.89, "lengths_Å": {"Ga73–P6": 2.5, "Ga73–In15": 3.23}, "stiff_vibrations_per_cm": [1420, 1426, 2402, 3008, 3087, 3107], "bonded_neighbours_Å": {"P6": "P8 2.40, Ga73 2.50, In14 2.52, In15 2.58", "In15": "P24 2.54, P21 2.58, P6 2.58, P7 2.60", "Ga73": "C74 2.00, P6 2.50"}, "loewdin_charges_e": {"P6": -0.15, "In15": 0.29, "Ga73": 0.27, "mean of all atoms": 0.03}, "gap_eV": {"r²SCAN+rVV10": 1.63, "HSE06-D3(BJ)": 2.03}, "dipole_e_Å": -0.12, "other_bonds_since_the_reactants": "P6–Ga73 formed"}, {"state": "the path's start", "is": "a minimum", "energy_eV": -0.78, "lengths_Å": {"Ga73–P4": 3.54, "Ga73–H71": 2.9, "P4–H71": 1.42}, "other_bonds_since_the_reactants": "P6–Ga73 formed"}, {"state": "the saddle", "is": "a saddle", "energy_eV": -0.37, "lengths_Å": {"Ga73–P4": 3.18, "Ga73–H71": 1.73, "P4–H71": 1.75}, "angles_deg": {"H71–P4–Ga73": 24, "P4–H71–Ga73": 132}, "imaginary_wavenumber_per_cm": 511, "stiff_vibrations_per_cm": [1436, 1443, 3002, 3084, 3097], "bonded_neighbours_Å": {"P4": "H71 1.75, P5 2.24, Ga12 2.46, In14 2.56", "H71": "Ga73 1.73, P4 1.75", "Ga73": "H71 1.73, C74 2.01, P6 2.45"}, "loewdin_charges_e": {"P4": -0.01, "H71": 0.01, "Ga73": 0.29, "mean of all atoms": 0.03}, "gap_eV": {"r²SCAN+rVV10": 1.38, "HSE06-D3(BJ)": 1.76}, "dipole_e_Å": -0.17, "other_bonds_since_the_reactants": "P6–Ga73 formed"}, {"state": "the path's end", "is": "a minimum", "energy_eV": -1.67, "lengths_Å": {"Ga73–P4": 2.42, "Ga73–H71": 1.54, "P4–H71": 3.29}, "stiff_vibrations_per_cm": [1445, 1448, 1981, 3016, 3095, 3118], "bonded_neighbours_Å": {"P4": "P5 2.24, Ga73 2.42, Ga12 2.47, In14 2.57", "H71": "Ga73 1.54", "Ga73": "H71 1.54, C74 1.96, P4 2.42, P6 2.72"}, "loewdin_charges_e": {"P4": -0.08, "H71": -0.09, "Ga73": 0.46, "mean of all atoms": 0.03}, "gap_eV": {"r²SCAN+rVV10": 1.68, "HSE06-D3(BJ)": 2.17}, "dipole_e_Å": -0.23, "other_bonds_since_the_reactants": "P6–Ga73 formed"}]}, "structures": {"about": "Positions in Å of the reacting groups and the atoms that hold them, with the vacuum along +z. The slab is periodic in its plane, so two bonded atoms may be printed a cell apart. The minima and saddles are r²SCAN+rVV10's.", "the path's start": "P4 6.30 4.95 15.10; P5 4.80 6.58 15.29; P6 9.21 7.88 15.55; Ga12 5.47 2.97 13.92; In14 8.45 5.93 14.06; H71 6.47 4.55 16.44; Ga73 8.65 6.20 17.43; C74 10.21 4.99 16.69; H75 10.85 5.37 15.89; H76 10.84 4.81 17.56; H77 9.80 4.02 16.39", "the saddle": "P4 6.33 4.93 15.30; P5 4.82 6.59 15.31; P6 9.18 7.84 15.47; Ga12 5.51 3.01 14.00; In14 8.30 5.85 13.96; H71 7.04 5.47 16.80; Ga73 8.59 6.16 17.16; C74 10.26 5.05 16.97; H75 10.95 5.44 16.22; H76 10.77 5.01 17.93; H77 9.98 4.02 16.70", "the path's end": "P4 6.37 5.00 15.25; P5 4.81 6.60 15.29; P6 9.14 7.72 15.51; Ga12 5.53 3.02 14.04; In14 8.31 5.89 13.82; H71 7.20 6.63 17.98; Ga73 7.93 5.75 16.94; C74 9.48 4.55 17.10; H75 10.17 4.69 16.26; H76 10.02 4.76 18.02; H77 9.16 3.51 17.11"}, "run_times": ["relaxations with the learned potential PET-MAD and D3(BJ) (72 atoms): 20 s on 8 vCPUs (AMD EPYC).", "search for the step's paths with the learned potential PET-MAD and D3(BJ) (77 atoms): 2,467 s on 16 vCPUs (AMD EPYC).", "r²SCAN+rVV10 relaxation in our DFT code, with the learned potential PET-MAD choosing the steps, 5 runs (72 to 77 atoms): 34 to 432 s each on 16 vCPUs (AMD EPYC, AMD EPYC 9755, Intel Xeon 6975P-C).", "r²SCAN+rVV10 single point in our DFT code, with a search for lower electronic states, 8 runs (72 to 77 atoms): 65 to 483 s each on 16 vCPUs (AMD EPYC, Intel Xeon, Intel Xeon 6975P-C).", "r²SCAN+rVV10 relaxation of a molecule in our DFT code, with the learned potential PET-MAD choosing the steps (5 atoms): 16 s on 8 vCPUs (AMD EPYC).", "r²SCAN+rVV10 single point of a molecule in our DFT code, with a search for lower electronic states (5 atoms): 24 s on 8 vCPUs (AMD EPYC).", "r²SCAN+rVV10 search for saddles and their ends in our DFT code, with the learned potential PET-MAD choosing the steps (77 atoms): 1,206 s on 16 vCPUs (Intel Xeon 6975P-C).", "rev-vdW-DF2 single point in our DFT code, with a search for lower electronic states, 2 runs (72 to 77 atoms): 47 to 144 s each on 16 vCPUs (AMD EPYC, AMD EPYC 9755).", "RPBE single point in our DFT code, with a search for lower electronic states, 2 runs (72 to 77 atoms): 37 to 100 s each on 16 vCPUs (AMD EPYC, AMD EPYC 9755).", "HSE06-D3(BJ) single point in our DFT code, with a search for lower electronic states (77 atoms): 19 s on one H100.", "ωB97M-V single point in our DFT code, with a search for lower electronic states (77 atoms): 46 s on one H100.", "rev-vdW-DF2 single point of a molecule in our DFT code, with a search for lower electronic states (5 atoms): 12 s on 8 vCPUs (AMD EPYC).", "RPBE single point of a molecule in our DFT code, with a search for lower electronic states (5 atoms): 10 s on 8 vCPUs (AMD EPYC).", "HSE06-D3(BJ) single point of a molecule in our DFT code, with a search for lower electronic states (5 atoms): 21 s on 8 vCPUs (AMD EPYC).", "ωB97M-V single point of a molecule in our DFT code, with a search for lower electronic states (5 atoms): 65 s on 8 vCPUs (AMD EPYC).", "HSE06-D3(BJ) single point in our DFT code, with a search for lower electronic states (72 atoms): 24 s on one H200.", "ωB97M-V single point in our DFT code, with a search for lower electronic states (72 atoms): 42 s on one H200.", "rev-vdW-DF2 single points on 3 structures in our DFT code, with a search for lower electronic states (77 atoms): 175 s on 16 vCPUs (AMD EPYC).", "RPBE single points on 3 structures in our DFT code, with a search for lower electronic states (77 atoms): 181 s on 16 vCPUs (AMD EPYC).", "HSE06-D3(BJ) single points on 3 structures in our DFT code, with a search for lower electronic states (77 atoms): 2,669 s on 16 vCPUs (Intel Xeon).", "ωB97M-V single points on 3 structures in our DFT code, with a search for lower electronic states (77 atoms): 8,271 s on 16 vCPUs (Intel Xeon).", "r²SCAN+rVV10 force constants by finite differences in our DFT code, 4 runs (72 to 77 atoms): 246 to 2,638 s each on 16 vCPUs (AMD EPYC, Intel Xeon).", "r²SCAN+rVV10 force constants by finite differences in our DFT code (5 atoms): 164 s on 8 vCPUs (AMD EPYC 9755)."]}